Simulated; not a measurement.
{"formula": "Sn2OBrF", "space_group": "Cmme", "property": "spin–orbit splittings at the band edges", "method": {"name": "r²SCAN with spin–orbit coupling", "program": "dft", "known_error": "In our tests on 11 semiconductors with no atom heavier than tellurium, r²SCAN's split-off energies were typically 5% under the measured ones (in Carrier and Wei, arXiv:cond-mat/0403409), while its gaps are usually too narrow, and its spin splittings have had only one test against measurement (Sakano et al., arXiv:1205.3005)."}, "notes": ["The bands, and so the gap, were made self-consistent with spin–orbit coupling, with no atom moved.", "The crystal has an inversion, which with time reversal keeps every level twofold, so no band's spins are split.", "Coordinates of k are in the reciprocal axes of the conventional cell.", "The remaining notes are on the crystal's structure and ground state.", "The gap in r²SCAN is typically 20 to 30% too narrow, by our tests."], "structure": {"cell": {"a": 5.684, "b": 12.614, "c": 5.716}, "sites": [["Sn", "8m", 0, 0.0982, 0.2163], ["O", "4a", 0.25, 0, 0], ["Br", "4g", 0, 0.25, 0.7712], ["F", "4b", 0.25, 0, 0.5]], "relaxed_in": "r²SCAN", "starting_structure": "a calculated one, made by putting other elements into a structure from the Materials Project or the Crystallography Open Database and relaxing it with the learned potential PET-OMat"}, "values": {"r²SCAN_gap_without_the_coupling_eV": 1.97, "r²SCAN_gap_with_the_coupling_eV": 1.94, "valence_top_at": "near k = (0.55, 0.01, 0.5)", "conduction_bottom_at": "Γ", "valence_spin_splitting_meV": 0, "valence_spin_splitting_coefficient_α_eV_Å": 0, "conduction_spin_splitting_meV": 0, "conduction_spin_splitting_coefficient_α_eV_Å": 0}, "ground_state": {"method": "r²SCAN", "program": "dft", "energy_above_hull_meV_per_atom": 34, "magnetic_order": "none"}, "notes_on_the_results": {"notes": ["Without the coupling, neither edge is a threefold level that lies clear of the other bands, so no split-off energy is given."]}, "run_times": {"this_property": ["r²SCAN+SOC single point with band energies (10 atoms, 48 k-points, with a search for the band edges over many further k-points): 9 s on 16 vCPUs (Intel Xeon)."]}}